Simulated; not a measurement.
{"fragment": "C", "formula": "C", "covered_by": "O*, 7 in the cell, or 6.2 a nm²", "face": "Mo(110)", "about": "Part of a network of reactions for the thermal atomic layer deposition of Mo on itself. The slab was cut from the crystal at rev-vdW-DF2's lattice (a = 3.149 Å), and is 6.7 Å thick, with its lowest 50% of atoms held. In rev-vdW-DF2's tests of this slab with Cl, CO and an adatom, a finer k-mesh than the energies' moved an energy of adsorption by up to 0.03 eV (1.5%), a wider cell (where the site was the same) by 0.02 eV (0.8%), and more held layers by 0.02 eV (0.9%), where the percentages are of those energies' mean size. ", "method": "Plane-wave PAW DFT in our DFT code. rev-vdW-DF2 made the structures and vibrations, from starts that learned potentials proposed, and r²SCAN+rVV10, optB88-vdW and RPBE are single points on those structures. optB88-vdW is close kin to rev-vdW-DF2, so their agreement shows little. RPBE has no dispersion, so it binds large fragments too weakly, to the slab and to each other. A star marks what is adsorbed. Energies are electronic, with no zero-point energy unless they say so. PET-MAD ran with D3 dispersion. The slab is Mo64, with its lowest 32 atoms held, in a cell of 1.12 nm² by 20 Å, with a dipole correction. Its k-mesh is 2×2 shifted for structures and 3×3 for energies, which are extrapolated from a Gaussian smearing of 0.2 eV. Each energy had a search for lower electronic states. rev-vdW-DF2's also tested for a magnet, and the other methods have spin only where it found one. In a bond or a structure the slab's atoms are marked (s) and the layer's (l), and z is from the slab's highest atom under the layer alone. Atoms count as bonded within 1.22 times the sum of their covalent radii plus 0.1 Å, and hollows of different stacking aren't told apart. Wavenumbers are with the slab held still, so by the reduced mass the stretch of a bond to one of its atoms is too low, by up to about half where that atom is much the lighter. The layer is held still too, so the stretch of a heavy atom's bond to one of its light atoms can be several times too low. The layer's copies are spectators, and whatever the equation names is added to them. Every structure has that same count, which stay whole on the slab but are arranged anew, and its energy is taken against the layer alone, as its own search arranged it, which needn't be the lowest way. What is added can squeeze the spectators into the rest of a small cell, which can cost more than on a wide face at this coverage. Only a metal atom that is added, bare or in a complex, may bond to spectators, and not if one of its ligands is their like. Any other bond to one counts as another species, and so as another step. Whether such a layer would form, or last at a process's temperature, isn't tested here.", "the_layer_alone_in_rev-vdW-DF2": {"copies_by_their_bonds": {"O to 3 Mo": 7}}, "known_errors": ["Against 9 binding energies of H, O and small molecules on Ru, Rh and Ir, derived from measurements, the mean absolute error was 0.33 eV (29% of the mean size) in rev-vdW-DF2, 0.49 (43%) in r²SCAN+rVV10, 0.33 (29%) in optB88-vdW and 0.29 (25%) in RPBE. In rev-vdW-DF2, all of them were too strong. RPBE's error is mostly that of NH₃ and two alkanes, which it binds too weakly or not at all. In rev-vdW-DF2, 7 differences between them of over 0.2 eV (0.61 on average) were 25% off, and 100% had the right sign. So rev-vdW-DF2 missed our pass mark (0.2 eV and 25%, with differences under 50% off and 85% right in sign). Trends between faces are barely tested. No measured case had a halogen, a precursor or a large ligand, or was on Mo or a compound.", "That check is of clean faces. Among spectators only two values were checked, water's binding among O on Ru and CO's barrier to burning among O on Rh (with 0.44 of a layer, against the measured 0.5), and the mean absolute error was 0.18 eV (20% of the mean size) in rev-vdW-DF2, 0.33 (37%) in r²SCAN+rVV10, 0.18 (21%) in optB88-vdW and 0.27 (30%) in RPBE. These are too few for a pass.", "A lower arrangement may exist. A fragment that is no step's reactant has seldom had such a start.", "Of 161 random states and tops on covered faces, a search twice as long from another seed found one lower by over 0.1 eV for 29 (18%), by 1.12 eV at most, and only a higher one for 25. It found one for 1 of the 2 that had none.", "In 14 random cases with no spin in the narrower cells, VASP's r²SCAN+rVV10 gave the saddles' heights over their two ends within 0.008 eV of this program's on average (1.0% of their mean size), and 0.04 eV at worst."], "search": "The learned potential PET-MAD relaxed 72 starts, and then 32 changes to the lowest. Some were set aside, as it bonded to a spectator (7 starts). Another learned potential relaxed the lowest again. DFT relaxed 3 of the proposed structures.", "reaction": "CH4(g) → C* + 2 H2(g)", "its_energy_eV": {"covered": {"rev-vdW-DF2": 0.87, "r²SCAN+rVV10": 0.99, "optB88-vdW": 1.01, "RPBE": 1.34, "range": "0.47 eV, 45% of their mean size (0.14 eV without RPBE)", "signs": "agree"}, "clean": {"rev-vdW-DF2": 0.87, "r²SCAN+rVV10": 0.94, "optB88-vdW": 0.92, "RPBE": 1.28}}, "rise_from_the_clean_face_eV": {"rev-vdW-DF2": 0.0, "r²SCAN+rVV10": 0.05, "optB88-vdW": 0.09, "RPBE": 0.06, "range": "0.09 eV, of values near zero (0.09 eV without RPBE)", "signs": "too near zero to tell"}, "in_rev-vdW-DF2": {"bonded": "C to 5 Mo", "bonded_on_the_clean_face": "C to 5 Mo", "bonds_to_the_slab_Å": {"C1–Mo(s)": [1.99, 2.0, 2.08, 2.1, 2.41]}, "bader_charge_e": -1.42, "work_function_eV": {"the_layer_alone": 5.21, "with_it": 5.22}, "wavenumbers_cm-1": "276 645 812", "to_the_nearest_spectators_Å": ["C1–O(l) 3.61", "C1–O(l) 3.63", "C1–O(l) 3.79"], "structure_Å": "C1 0.00 0.00 0.16; Mo(s) 0.00 -0.01 -2.25; Mo(s) -1.68 1.20 -0.08; Mo(s) -1.20 -1.58 0.02; Mo(s) 1.16 1.62 0.01; Mo(s) 1.71 -1.19 -0.09; O(l) -1.34 -3.19 1.20; O(l) 2.53 2.37 1.22; O(l) -2.97 2.16 1.09"}, "run_times": ["a search for a fragment's layers with the learned potential PET-MAD (89 atoms): 1,288 s on 16 vCPUs (AMD EPYC).", "anneals by molecular dynamics, and relaxations with a learned potential, and not DFT (71 atoms): 128 s on one shared H100.", "relaxations with a learned potential, and not DFT, 2 runs (71 to 72 atoms): 1 s each on one shared H100.", "rev-vdW-DF2 relaxation of a slab in our DFT code, 8 runs (71 to 72 atoms): 40 to 228 s each on 16 vCPUs (AMD EPYC, Intel Xeon).", "rev-vdW-DF2 single point on a slab in our DFT code, with a search for lower electronic states, 4 runs (71 to 72 atoms): 15 to 1,069 s each on 16 vCPUs (AMD EPYC, Intel Xeon).", "a search for a fragment's poses with the learned potential PET-MAD (65 atoms): 50 s on 16 vCPUs (AMD EPYC).", "a search for a fragment's poses among spectators with the learned potential PET-MAD (72 atoms): 169 s on 16 vCPUs (AMD EPYC).", "r²SCAN+rVV10 single point on a slab in our DFT code, with a search for lower electronic states, 2 runs (71 to 72 atoms): 116 to 139 s each on 16 vCPUs (AMD EPYC).", "optB88-vdW single point on a slab in our DFT code, with a search for lower electronic states, 2 runs (71 to 72 atoms): 29 to 63 s each on 16 vCPUs (AMD EPYC).", "RPBE single point on a slab in our DFT code, with a search for lower electronic states, 2 runs (71 to 72 atoms): 30 to 64 s each on 16 vCPUs (AMD EPYC).", "rev-vdW-DF2 force constants of an adsorbate by finite differences in our DFT code (72 atoms): 139 s on 16 vCPUs (Intel Xeon)."]}